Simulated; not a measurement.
{"formula": "Zn5In2Te8", "space_group": "I-4m2", "property": "Bader charges", "method": {"name": "r²SCAN+rVV10, with Bader's analysis of the density", "program": "our DFT code", "known_error": "In our tests on over 100 crystals, our DFT code's and VASP's mean charges of an element differed by 0.01 e in the median, and by about 0.3 e at most, in perchlorates, where our DFT code's match a calculation with all the electrons."}, "notes": ["Sites are numbered by element in the order of the structure's list, and are given only where an element's atoms differ by 0.05 e or more.", "A Bader charge is not an oxidation state: in a salt it's usually smaller, and in an alloy it also counts how the atoms share the space.", "Our own script averages the atoms' charges, and gives any maximum of the density on a bond between two like atoms of a non-metal or metalloid to those atoms.", "The values leave out spin–orbit coupling.", "The remaining notes are on the crystal's structure and ground state.", "Without spin–orbit coupling, a narrow gap in r²SCAN+rVV10 of a compound of Sb, Te, Hg or Tl can be too wide as well as too narrow.", "With spin–orbit coupling a gap in r²SCAN+rVV10 is usually too narrow, so it needn't be nearer the real one than the gap without."], "structure": {"cell": {"a": 8.651, "c": 12.271}, "sites": [["Zn", "2a", 0, 0, 0], ["Zn", "8h", 0.2364, 0.7364, 0.25], ["In", "4f", 0, 0.5, 0.0122], ["Te", "8i", 0.2212, 0, 0.6216], ["Te", "8i", 0.243, 0, 0.1309]], "relaxed_in": "r²SCAN+rVV10", "starting_structure": "a calculated one, made by putting other elements into a structure from the Materials Project or the Crystallography Open Database and relaxing it with the learned potential PET-OMat"}, "values": {"mean_charges_e": {"Zn": 0.58, "In": 0.82, "Te": -0.57}, "charges_of_unlike_sites_e": {"Te1": -0.52, "Te2": -0.62}, "mean_basin_volumes_Å3": {"Zn": 17.2, "In": 24.0, "Te": 40.6}}, "ground_state": {"method": "r²SCAN+rVV10", "program": "our DFT code", "energy_above_hull_meV_per_atom": 10, "magnetic_order": "none"}, "run_times": {"this_property": ["Our DFT code, r²SCAN+rVV10 single point with Bader charges (15 atoms, 5×5×5 k-mesh): 65 s on 4 vCPUs (AMD EPYC)."]}}